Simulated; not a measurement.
{"formula": "V3MoAl", "space_group": "P-1", "property": "electric field gradients and quadrupole couplings", "method": {"name": "r²SCAN", "program": "dft", "known_error": "In our tests on 74 crystals, 83 quadrupole couplings of various elements lay typically 10% from the measured ones, and within 25% four times in five, though small ones can be far off."}, "notes": ["The gradients are for atoms at rest. Vzz is the tensor's principal value of largest size. A coupling is the size of eQVzz/h, for the isotope's tabulated quadrupole moment Q (Stone, IAEA, INDC(NDS)-0833, 2021). A site's number counts its element's sites in the structure's order."], "caution": "Some of these results are doubtful; see the notes after them.", "structure": {"cell": {"a": 5.029, "b": 7.398, "c": 7.996, "alpha": 82.62, "beta": 80.1, "gamma": 74.89}, "sites": [["V", "2i", 0.0071, 0.0449, 0.1693], ["V", "2i", 0.1032, 0.2584, 0.8774], ["V", "2i", 0.2293, 0.462, 0.5729], ["V", "2i", 0.3424, 0.631, 0.2762], ["V", "2i", 0.3902, 0.751, 0.6191], ["V", "2i", 0.424, 0.8495, 0.9815], ["Mo", "2i", 0.1773, 0.3357, 0.228], ["Mo", "2i", 0.2735, 0.5541, 0.9227], ["Al", "2i", 0.074, 0.1542, 0.5324], ["Al", "2i", 0.4756, 0.9451, 0.3066]], "relaxed_in": "r²SCAN", "starting_structure": "a calculated one from the Alexandria database"}, "values": {"sites": {"V1": {"Vzz_1e21_V_per_m2": -1.88, "asymmetry": 0.81, "isotope": "51V", "quadrupole_coupling_size_MHz": 2.36, "highest_NQR_line_MHz": 0.47}, "V2": {"Vzz_1e21_V_per_m2": 2.57, "asymmetry": 0.49, "isotope": "51V", "quadrupole_coupling_size_MHz": 3.24, "highest_NQR_line_MHz": 0.677}, "V3": {"Vzz_1e21_V_per_m2": 3.79, "asymmetry": 0.16, "isotope": "51V", "quadrupole_coupling_size_MHz": 4.77, "highest_NQR_line_MHz": 1.02}, "V4": {"Vzz_1e21_V_per_m2": -2.41, "asymmetry": 0.39, "isotope": "51V", "quadrupole_coupling_size_MHz": 3.03, "highest_NQR_line_MHz": 0.64}, "V5": {"Vzz_1e21_V_per_m2": -2.56, "asymmetry": 0.99, "isotope": "51V", "quadrupole_coupling_size_MHz": 3.21, "highest_NQR_line_MHz": 0.616}, "V6": {"Vzz_1e21_V_per_m2": 1.5, "asymmetry": 0.8, "isotope": "51V", "quadrupole_coupling_size_MHz": 1.88, "highest_NQR_line_MHz": 0.376}, "Mo1": {"Vzz_1e21_V_per_m2": 4.54, "asymmetry": 0.36, "isotope": "95Mo", "quadrupole_coupling_size_MHz": 2.42, "highest_NQR_line_MHz": 0.708}, "Mo2": {"Vzz_1e21_V_per_m2": -6.84, "asymmetry": 0.91, "isotope": "95Mo", "quadrupole_coupling_size_MHz": 3.64, "highest_NQR_line_MHz": 0.976}, "Al1": {"Vzz_1e21_V_per_m2": -1.7, "asymmetry": 0.32, "Vzz_axis": "along its bonds to Mo and V", "isotope": "27Al", "quadrupole_coupling_size_MHz": 6.03, "highest_NQR_line_MHz": 1.77}, "Al2": {"Vzz_1e21_V_per_m2": -1.14, "asymmetry": 0.69, "Vzz_axis": "at 76° to its shortest bond (to V)", "isotope": "27Al", "quadrupole_coupling_size_MHz": 4.03, "highest_NQR_line_MHz": 1.12}}}, "ground_state": {"method": "r²SCAN", "program": "dft", "energy_above_hull_meV_per_atom": 100, "magnetic_order": "none"}, "notes_on_the_results": {"notes": ["By Löwdin's projections, Al1's p orbital along the axis of Vzz holds 0.93 electrons, and the two across it 0.81 each on average; Al2's p orbital along the axis of Vzz holds 0.94 electrons, and the two across it 0.83 each on average. These counts move charge from anions to cations, so they compare only between sites with like neighbours, and to about 0.03 electron. In our tests an imbalance of under 0.2 electron followed the gradient poorly.", "At V1, V2, V3, V4, V5, V6, Mo1 and Mo2, a coarser mesh of k-points may change the gradient by up to a quarter, or by 0.04 × 10²¹ V/m² where it is small.", "Where the asymmetry is near 1, Vzz's sign and axis say little."]}, "run_times": {"this_property": ["r²SCAN single point with electric field gradients, 2 runs (20 atoms): 78 s (350 k-points) and 3.2 min (728 k-points) on 16 vCPUs (Intel Xeon).", "r²SCAN single point (20 atoms, 350 k-points): 97 s on 16 vCPUs (Intel Xeon).", "Together these used 98 vCPU-minutes."]}}